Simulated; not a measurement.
{"formula": "Hf7TiO16", "space_group": "P1", "property": "second-order optical susceptibility", "method": {"name": "r²SCAN perturbation theory to third order, for the electrons at low frequency with the ions held", "program": "The DFT code, with our own scripts for the figures over directions", "known_error": "In our tests on 17 crystals with gaps over 1.5 eV in r²SCAN, a main entry was typically 15% from the one measured with infrared light and at worst 3 times it, in NaNO₂, and small entries were far rougher."}, "notes": ["The response has local fields but no excitons, and keeps r²SCAN's own gap, which is about 3.5 eV on its k-mesh, though a mesh can miss the band edges.", "d is half of χ⁽²⁾, in Voigt's notation with x along a, y along b and z normal to both. Symmetry, and Kleinman's at low frequency, gives the entries that aren't listed, and all change sign in the inverted crystal.", "A powder's d is Kurtz and Perry's root mean square over orientations, which ignores phase matching. The largest d is a size, without its sign.", "Miller's ratio is the powder's d over the cube of the mean linear susceptibility.", "The values leave out spin–orbit coupling.", "The remaining notes are on the crystal's structure and ground state.", "In a wide-gap oxide of Ti, V, Nb, Ta, Mo or W, the gap in r²SCAN is typically 0 to 15% below the measured edge of absorption, by our tests."], "structure": {"cell": {"a": 7.06, "b": 7.124, "c": 7.235, "alpha": 118.87, "beta": 119.17, "gamma": 90.49}, "sites": [["Hf", "1a", 0, 0, 0], ["Hf", "1a", 0.0075, 0.5163, 0.0634], ["Hf", "1a", 0.0269, 0.5351, 0.5632], ["Hf", "1a", 0.4781, 0.4805, 0.4979], ["Hf", "1a", 0.4913, 0.5043, 0.9958], ["Hf", "1a", 0.5164, 0.0303, 0.5565], ["Hf", "1a", 0.9709, 0.9864, 0.4948], ["Ti", "1a", 0.5167, 0.0335, 0.071], ["O", "1a", 0.0901, 0.3517, 0.2545], ["O", "1a", 0.1578, 0.5201, 0.8902], ["O", "1a", 0.1704, 0.915, 0.8098], ["O", "1a", 0.2937, 0.1664, 0.6597], ["O", "1a", 0.3516, 0.706, 0.3921], ["O", "1a", 0.3646, 0.1249, 0.3001], ["O", "1a", 0.3793, 0.6273, 0.7487], ["O", "1a", 0.4819, 0.3355, 0.1593], ["O", "1a", 0.5891, 0.8594, 0.2433], ["O", "1a", 0.6491, 0.0246, 0.9026], ["O", "1a", 0.6568, 0.4096, 0.7998], ["O", "1a", 0.8001, 0.6686, 0.6678], ["O", "1a", 0.8363, 0.2129, 0.3938], ["O", "1a", 0.8638, 0.6293, 0.3029], ["O", "1a", 0.8755, 0.1294, 0.7555], ["O", "1a", 0.9851, 0.8443, 0.1669]], "relaxed_in": "r²SCAN", "starting_structure": "an ordered model of a disordered alloy, made by putting other elements into a structure from the Materials Project or the Crystallography Open Database and relaxing it with the learned potential PET-OMat"}, "values": {"powder_d_pm_per_V": 4.95, "largest_d_with_pump_and_harmonic_polarised_alike_pm_per_V": 8.87, "light_polarised_for_that_d": "at θ = 89° from z and φ = 137° from x", "d_pm_per_V": {"d12": -5.09, "d23": -4.17, "d13": 3.15, "d16": 2.93, "d11": -2.16, "d22": -1.21, "d31": -0.51, "d14": -0.42, "d32": 0.37, "d33": 0.15}, "refractive_indices_for_light_polarised": {"at θ = 3° from z and φ = 144° from x": 2.195, "at θ = 87° from z and φ = −49° from x": 2.214, "at θ = 89° from z and φ = 41° from x": 2.257}, "miller_ratio_pm_per_V": 0.081}, "ground_state": {"method": "r²SCAN", "program": "dft", "energy_above_hull_meV_per_atom": 38, "magnetic_order": "none"}, "run_times": {"this_property": ["r²SCAN DFPT Raman tensors and χ⁽²⁾ with their ground state (24 atoms, 3×3×3 k-mesh, further k-points of its own for the field's response): 10 s on one H100 GPU."]}}